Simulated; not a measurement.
{"formula": "Sn2S3", "space_group": "Pnma", "property": "relaxed structure and ground state", "method": {"name": "r²SCAN", "program": "VASP 6.6.1", "in_general": "The crystal is relaxed with density functional theory in VASP, a plane-wave PAW code, using r²SCAN, a meta-GGA functional, with spin. DFT starts from a learned potential's guess (PET-MAD or PET-OMat) where that lies near the starting structure, and from the starting structure too where the guess goes far. A few collinear magnetic orders are tried wherever a moment survives, and the relaxation keeps the starting symmetry unless such an order lowers it. All this is at 0 K, for perfectly ordered crystals, without zero-point energy, spin–orbit coupling, a Hubbard U or long-range dispersion forces. VASP gives the energies, forces and stresses, and our own optimiser moves the atoms and the cell, with the stress corrected for the finite cutoff."}, "structure": {"cell": {"a": 9.175, "b": 3.762, "c": 14.406}, "sites": [["Sn", "4c", 0.0333, 0.25, 0.1661], ["Sn", "4c", 0.159, 0.25, 0.5511], ["S", "4c", 0.0207, 0.25, 0.3957], ["S", "4c", 0.1687, 0.25, 0.9982], ["S", "4c", 0.2777, 0.25, 0.7089]], "relaxed_in": "r²SCAN", "starting_structure": "a measured one from the Crystallography Open Database", "before_relaxation": {"space_group": "Pnma", "cell": {"a": 8.878, "b": 3.751, "c": 14.02}, "sites": [["Sn", "4c", 0.0149, 0.25, 0.1694], ["Sn", "4c", 0.1649, 0.25, 0.552], ["S", "4c", 0.0195, 0.25, 0.3936], ["S", "4c", 0.1612, 0.25, 0.9952], ["S", "4c", 0.2863, 0.25, 0.7125]]}}, "values": {"volume_Å3_per_atom": 24.86, "density_g_per_cm3": 4.46, "formation_energy_eV_per_atom": -0.495, "cohesive_energy_eV_per_atom": 3.54, "band_gap_eV": 1.02, "least_direct_gap_eV": 1.12, "magnetic_order": "none"}, "measured": ["Measured at an unlisted temperature: a = 8.878 Å, b = 3.751 Å and c = 14.020 Å (Kniep et al., Acta Crystallographica B, 1982; COD 9011236). The relaxed volume is 6.5% larger. In the measured cell, the relaxed fractional coordinates put every atom within 0.17 Å of its measured place."], "notes_on_the_results": {"notes": ["Relaxed Sn₂S₃: space group Pnma, 20 atoms in the primitive cell, 24.86 Å³ per atom, 4.46 g/cm³", "Neighbours: Sn1 has 4 S (2 at 2.63, 1 at 2.72 and 1 at 3.31 Å) [SnS₃ trigonal pyramid; 2 more S at 3.55 Å]. Sn2 has 6 S (1 at 2.52, 3 at 2.57 and 2 at 2.62 Å) [SnS₆ octahedron, angles 87 to 94°]. S1 has 4 Sn (1 at 2.57, 2 at 2.62 and 1 at 3.31 Å). S2 has 3 Sn (2 at 2.57 and 1 at 2.72 Å). S3 has 3 Sn (1 at 2.52 and 2 at 2.63 Å). The shortest Sn–Sn distance is 3.76 Å.", "The strongest bonds, judged by their lengths, form chains, and the shortest contact between those is Sn–S at 3.31 Å.", "Formation energy: −0.495 eV per atom, from grey Sn (space group Fd-3m) and orthorhombic S₈ (space group Fddd).", "Cohesive energy: 3.54 eV per atom, from free atoms. The elements' own are Sn 3.22, S 2.93. These all leave out spin–orbit coupling, which usually lowers a free atom's energy more than a bound one's, and so would probably lower the crystal's cohesive energy by up to about 0.14 eV per atom.", "Magnetism: no moments survive from a start with parallel spins.", "Band gap (r²SCAN): 1.02 eV, indirect, from a point near k = (0.13, 0, 0) to the zone-boundary point k = (0.5, 0, 0.5). The least direct gap is 1.12 eV, at a point near k = (0.13, 0, 0.33). Here k is in the reciprocal axes of the conventional cell."]}, "run_times": {"this_calculation": ["VASP, r²SCAN single point (20 atoms, 12 k-points, spin-polarised, light settings): 7.9 min on 4 vCPUs (AMD EPYC).", "The learned potential PET-OMat, finite-difference Hessian to precondition DFT's relaxation, 2 runs (20 atoms): 7 to 10 s each on 4 vCPUs (Intel Xeon).", "VASP, r²SCAN relaxation, 2 runs (20 atoms): 5.2 min (12 k-points, 4 steps) and 8.5 min (48 k-points, 3 steps) on 16 vCPUs (AMD EPYC).", "VASP, r²SCAN single point with band energies (20 atoms, 20 k-points, bands at 203 k-points): 23 min on 16 vCPUs (AMD EPYC).", "Together these used 10 vCPU-hours."]}}